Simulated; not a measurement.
{"formula": "SrPtN", "space_group": "P4/mmm", "property": "plasma frequency and Fermi velocity", "method": {"name": "r²SCAN", "program": "The DFT code and BoltzTraP2 26.3.1", "known_error": "In our tests on 28 metals, its plasma frequencies missed the measured ones by 13% in the median and were mostly too high, most of all in the magnets Fe and FeSn, at 1.7 and 2.6 times the measured."}, "notes": ["BoltzTraP2 interpolated the bands from 320 irreducible k-points. The sums over the Fermi surface are at 300 K, without spin–orbit coupling. The plasma frequency is Drude's, unscreened. All electrons are taken to have one mean free path λ, which isn't calculated. Correlations that make electrons heavier are left out."], "caution": "Some of these results are doubtful; see the notes after them.", "values": {"plasma_frequency_eV": 5.38, "rms_fermi_velocity_1e5_m_per_s": 8.34, "resistivity_times_mean_free_path_1e-16_ohm_m2": 14.2, "lowest_plasma_frequency_eV": 1.85, "highest_plasma_frequency_eV": 8.95, "resistivity_times_mean_free_path_along_best_axis_1e-16_ohm_m2": 5.18, "resistivity_times_mean_free_path_along_worst_axis_1e-16_ohm_m2": 109}, "structure": {"cell": {"a": 3.87, "c": 3.808}, "sites": [["Sr", "1a", 0, 0, 0], ["Pt", "1d", 0.5, 0.5, 0.5], ["N", "1c", 0.5, 0.5, 0]], "relaxed_in": "r²SCAN", "starting_structure": "a calculated one from the Alexandria database"}, "ground_state": {"method": "r²SCAN", "program": "dft", "energy_above_hull_meV_per_atom": 21, "magnetic_order": "none"}, "notes_on_the_results": {"notes": ["The plasma frequency is 1.85 eV in the ab plane and 8.95 along c, with a root mean square of 5.38. On their own k-mesh, these sums have 0.30 states per eV and atom at the Fermi level.", "The resistivity times λ is 109 × 10⁻¹⁶ Ω m² in the ab plane and 5.18 along c, with a harmonic mean of 14.2.", "Its free electrons move almost only along one direction. Such a metal often opens a gap by a Peierls distortion, which needs a larger cell or less symmetry than the relaxation allows.", "The remaining notes are on the crystal's structure and ground state.", "The crystal lies 21 meV per atom above another structure of this formula, one from Alexandria in space group P4_2/mmc."]}, "run_times": {"this_property": ["r²SCAN single point with band energies, 3 runs (3 atoms, 686 k-points): from 7 s (bands at 135 k-points) to 10 s (bands at 320 k-points) on 4 vCPUs (AMD EPYC), summing to 26 s.", "BoltzTraP2, band interpolation and Boltzmann transport, 2 runs (3 atoms, 3 bands): 6 s (135 irreducible k-points) and 7 s (320 irreducible k-points) on 4 vCPUs (AMD EPYC).", "Together these used 2.6 vCPU-minutes."]}}